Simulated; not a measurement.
{"formula": "ZrGe2", "space_group": "Cmcm", "property": "core-level shift in X-ray photoemission", "of": {"line": "Zr 3d", "reference": "zirconium, in space group 194"}, "method": {"name": "r²SCAN without spin–orbit coupling, with a core electron lifted to the Fermi level on one atom in a supercell of 54 atoms, and the valence electrons relaxed (ΔSCF). Our own script subtracts the reference crystal's result", "program": "VASP 6.6.1", "known_error": "In our tests on 43 lines of metals it missed the measured shifts by 0.3 eV on average, and Pd's and Pt's in intermetallics were about 0.6 too high."}, "notes": ["A positive shift is a higher binding energy than the reference's. The initial-state part is from the level's depth in the ground state, and the screening part is positive where the hole is screened less well than in the reference. Satellites, vibrations and surfaces are left out.", "The level's depth is from the crystal's own cell, and the screening part from two runs of the supercell with the same settings, with the hole and without. There the hole's atom is a species of its own, and the others may have softer PAW files.", "The reference was calculated at its measured structure."], "values": {"binding_energy_from_the_fermi_level_eV": 179.51, "binding_energy_shift_eV": 0.71, "initial_state_part_eV": 0.6, "screening_part_eV": 0.11, "counted_from": "the Fermi level", "reference_counted_from": "the Fermi level"}, "structure": {"cell": {"a": 3.815, "b": 15.235, "c": 3.77}, "sites": [["Zr", "4c", 0, 0.1062, 0.25], ["Ge", "4c", 0, 0.4425, 0.25], ["Ge", "4c", 0, 0.7496, 0.25]], "relaxed_in": "r²SCAN", "starting_structure": "a measured one from the Crystallography Open Database"}, "ground_state": {"method": "r²SCAN", "program": "our DFT code", "energy_above_hull_meV_per_atom": 0, "magnetic_order": "none"}, "run_times": {"this_property": ["VASP, r²SCAN ground state with its core levels, 2 runs: 45 s (2 atoms, 5,733 k-points) and 78 s (6 atoms, 800 k-points) on 16 vCPUs (AMD EPYC).", "VASP, r²SCAN ΔSCF core-level binding energy from a ground state and a core-hole run, 2 runs: 6.9 min (54 atoms, 36 k-points) and 9.2 min (36 atoms, 48 k-points) on 16 vCPUs (AMD EPYC).", "Together these used 4.8 vCPU-hours.", "Its runs, timed or not, include those on its reference."]}}